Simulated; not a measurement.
{"formula": "ScCoIr2B", "space_group": "P4/mmm", "property": "relaxed structure and formation energy", "method": {"name": "r²SCAN", "program": "our DFT code", "known_error": "On magnetic metals in our tests, it missed measured formation enthalpies by 0.08 eV per atom and volumes by 2% on average. Its competing phases and elements may have used any of our builds. Put on one zero, their energies agreed within 0.13 meV per atom in nine of ten, but about one magnetic run in fifty ended in another state."}, "notes": ["A learned potential took the relaxation's first steps, and DFT finished it. No distortion of lower symmetry was looked for, except any that an order of spins or orbitals brings, so the crystal may be unstable against one.", "The values with spin–orbit coupling rest on a further run, with no atom moved and the spins started along c. All the others leave it out. In our tests on six compounds, our DFT code and VASP differed by 0.01 eV per atom on average in the coupling's effect on the formation energy.", "The hull is built from a list of measured and predicted phases of these elements, in the same method. Most of those were relaxed by a learned potential and then loosely by DFT, which in a few left the potential's cell as it was.", "In our tests the cohesive energies of 22 transition metals missed by 0.4 eV per atom on average, and a compound carries its elements' errors in proportion.", "The states at the Fermi level are averaged over about 0.1 eV.", "Our list of phases has no other structure of this formula, so none was compared.", "r²SCAN puts the magnetic metals Cr, Fe and Co too low in energy beside many of their compounds, so one that has been made can seem unstable, most of all where that element is among its competing phases. In our tests, the formation energies of CoSb, Co₂P, Zr₂Co, HfCo₂, FeGe, FeSi and Cr₃Si lay about 0.1 to 0.2 eV per atom above measured ones, but those of Pt's alloys with Cr or Fe (CrPt₃, FePt, FePt₃ and Fe₃Pt) lay about as far below.", "r²SCAN can give a metal moments that are too large, or that the real one lacks, and can choose the wrong order."], "structure": {"cell": {"a": 4.095, "c": 3.973}, "sites": [["Sc", "1a", 0, 0, 0], ["Co", "1c", 0.5, 0.5, 0], ["Ir", "2e", 0, 0.5, 0.5], ["B", "1d", 0.5, 0.5, 0.5]], "relaxed_in": "r²SCAN", "before_relaxation": {"source": "a calculated one from the Alexandria database", "space_group": "P4/mmm", "cell": {"a": 4.127, "c": 3.953}, "sites": [["Sc", "1a", 0, 0, 0], ["Co", "1c", 0.5, 0.5, 0], ["Ir", "2e", 0, 0.5, 0.5], ["B", "1d", 0.5, 0.5, 0.5]]}}, "values": {"formation_energy_eV_per_atom": -0.628, "energy_above_hull_meV_per_atom": 92, "cohesive_energy_eV_per_atom": 6.47, "band_gap_eV": 0.0, "states_at_fermi_level_per_eV_per_atom": 0.28, "unenhanced_sommerfeld_coefficient_mJ_per_K2_per_mol_of_atoms": 0.66, "density_g_per_cm3": 12.44, "volume_Å3_per_atom": 13.33, "magnetic_order": "ferromagnetic", "kind_of_order_is_decided_in_this_method": true, "net_moment_μB_per_formula_unit": 1.51, "formation_energy_with_spin_orbit_eV_per_atom": -0.608, "band_gap_with_spin_orbit_eV": 0.0, "states_at_fermi_level_with_spin_orbit_per_eV_per_atom": 0.28, "dimensions_of_bonding": 3, "is_polar": false, "nearest_neighbours_Å": {"Co–B": 1.99, "Ir–B": 2.05, "Sc–Ir": 2.85}, "neighbours": {"Sc": "8 Ir at 2.85 Å and 4 Co at 2.90 Å [cuboctahedron]", "Co": "2 B at 1.99 Å (180° apart), 8 Ir at 2.85 Å and 4 Sc at 2.90 Å", "Ir": "2 B at 2.05 Å (180° apart), 4 Sc at 2.85 Å, 4 Co at 2.85 Å and 4 Ir at 2.90 Å", "B": "2 Co at 1.99 Å and 4 Ir at 2.05 Å [BCo₂Ir₄ octahedron]"}, "shortest_distances_of_other_pairs_Å": {"Sc–Sc": 3.97, "Co–Co": 3.97}, "lowest_mixture_of_other_formulas": [{"formula": "Sc2Ir5B3", "space_group": "P4/mbm", "share_of_atoms": 0.4, "formation_energy_eV_per_atom": -0.839, "structure_is_from": "our own calculations"}, {"formula": "Sc3Ir5B2", "space_group": "P4/mbm", "share_of_atoms": 0.4, "formation_energy_eV_per_atom": -0.961, "structure_is_from": "the Materials Project"}, {"formula": "Co", "share_of_atoms": 0.2}], "energy_above_that_mixture_meV_per_atom": 92}, "notes_on_the_results": {"notes": ["The formation energy is relative to hcp Sc (ferromagnetic in r²SCAN, unlike the real metal; the moments lower that metal by about 40 meV per Sc atom), ferromagnetic fcc Co (lower in r²SCAN than its usual form), fcc Ir and α-rhombohedral B.", "Its electrons could fill whole bands, but these overlap the next by at least 1.83 eV."]}, "run_times": {"relaxation_and_ground_state": ["The learned potential PET-OMat, first guess at the structure, which DFT may not use (5 atoms): 8 s on 4 vCPUs (Intel Xeon).", "Our DFT code, r²SCAN single point, 11 runs: from 4 s (5 atoms, 432 k-points, light settings) to 18 s (5 atoms, 1,792 k-points, spin-polarised) on 4 vCPUs (AMD EPYC), summing to 2.0 min.", "Our DFT code, r²SCAN single point, 3 runs (spin-polarised): from 11 s (20 atoms, 160 k-points, light settings) to 44 s (20 atoms, 448 k-points) on 16 vCPUs (AMD EPYC), summing to 81 s.", "Our DFT code, r²SCAN relaxation (5 atoms, 588 k-points, spin-polarised, 5 steps): 12 s on 4 vCPUs (AMD EPYC).", "Our DFT code, r²SCAN relaxation, 3 runs (spin-polarised, 4 steps): from 10 s (10 atoms, 294 k-points) to 35 s (20 atoms, 160 k-points) on 16 vCPUs (AMD EPYC), summing to 69 s.", "Our DFT code, r²SCAN single point with band energies (5 atoms, 1,792 k-points, bands at 298 k-points, spin-polarised): 9 s on 16 vCPUs (AMD EPYC).", "Our DFT code, r²SCAN single point with density of states (5 atoms, 250 k-points, 2,000-point k-mesh for the density of states, spin-polarised): 16 s on 4 vCPUs (AMD EPYC).", "Our DFT code, r²SCAN+SOC single point with density of states (5 atoms, 250 k-points, 2,000-point k-mesh for the density of states): 13 s on 16 vCPUs (AMD EPYC).", "Together these used 56 vCPU-minutes."]}}